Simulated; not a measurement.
{"formula": "Sr3Hf2O7", "space_group": "Ccce", "property": "relaxed structure and formation energy", "method": {"name": "r²SCAN", "program": "dft", "known_error": "On oxides and halides in our tests, it missed measured formation enthalpies by 0.07 eV per atom and volumes by 1% on average. Its competing phases and elements may have used any of our builds. Put on one zero, their energies agreed within 0.13 meV per atom in nine of ten, but about one magnetic run in fifty ended in another state."}, "notes": ["The values with spin–orbit coupling rest on a further run, with no atom moved. All the others leave it out.", "The hull is built from a list of measured and predicted phases of these elements, in the same method. Most of those were relaxed by a learned potential and then loosely by DFT, which in a few left the potential's cell as it was.", "In our tests the cohesive energies of 22 transition metals missed by 0.4 eV per atom on average, and a compound carries its elements' errors in proportion.", "A label such as Sr1 counts that element's sites, in the structure's order.", "The formation energy is relative to fcc Sr (ferromagnetic in r²SCAN, unlike the real metal; the moments lower that metal by about 8 meV per Sr atom), hcp Hf and O₂ molecules.", "The relaxed crystal is itself among the listed phases, one from the Materials Project.", "The gap in r²SCAN is typically 20 to 30% too narrow, by our tests."], "caution": "Some of these results are doubtful; see the notes after them.", "values": {"formation_energy_eV_per_atom": -3.528, "energy_above_hull_meV_per_atom": 11, "cohesive_energy_eV_per_atom": 6.69, "band_gap_eV": 4.81, "gap_is_direct": false, "least_direct_gap_eV": 4.82, "density_g_per_cm3": 6.96, "volume_Å3_per_atom": 14.55, "magnetic_order": "none", "formation_energy_with_spin_orbit_eV_per_atom": -3.526, "band_gap_with_spin_orbit_eV": 4.75, "least_direct_gap_with_spin_orbit_eV": 4.75, "dimensions_of_bonding": 3, "is_polar": false, "nearest_neighbours_Å": {"Hf–O": 2.07, "Sr–O": 2.45}, "neighbours": {"Sr1": "12 O (4 at 2.62, 4 at 2.86 and 4 at 3.19 Å) [distorted SrO₁₂ cuboctahedron]", "Sr2": "7 O (1 at 2.45, 2 at 2.53 and 4 at 2.87 Å) [2 more O at 3.12 Å]", "Hf": "6 O (4 at 2.07, 1 at 2.08 and 1 at 2.09 Å) [HfO₆ octahedron]", "O1": "2 Hf at 2.09 Å (180° apart) and 4 Sr at 2.86 Å", "O2": "1 Hf at 2.08 Å and 5 Sr (1 at 2.45 and 4 at 2.87 Å)", "O3": "2 Hf at 2.07 Å (157° apart) and 4 Sr (2 at 2.53 to 2.62 and 2 at 3.12 to 3.19 Å)"}, "shortest_distances_of_other_pairs_Å": {"Sr–Hf": 3.45, "Sr–Sr": 3.88}, "lowest_mixture_of_other_formulas": [{"formula": "SrHfO3", "space_group": "Pnma", "share_of_atoms": 0.833, "formation_energy_eV_per_atom": -3.652, "structure_is_from": "the Materials Project"}, {"formula": "SrO", "space_group": "Fm-3m", "share_of_atoms": 0.167, "formation_energy_eV_per_atom": -2.976, "structure_is_from": "the Materials Project"}], "energy_above_that_mixture_meV_per_atom": 11}, "structure": {"origin_choice": 2, "cell": {"a": 5.729, "b": 21.286, "c": 5.728}, "sites": [["Sr", "4a", 0, 0.25, 0.25], ["Sr", "8f", 0, 0.0615, 0.25], ["Hf", "8f", 0, 0.6516, 0.25], ["O", "4b", 0, 0.25, 0.75], ["O", "8f", 0, 0.5537, 0.25], ["O", "16i", 0.1992, 0.1532, 0.0507]], "relaxed_in": "r²SCAN", "before_relaxation": {"source": "a calculated one from the Materials Project", "space_group": "Ccce", "origin_choice": 2, "cell": {"a": 5.714, "b": 21.255, "c": 5.714}, "sites": [["Sr", "4a", 0, 0.25, 0.25], ["Sr", "8f", 0, 0.0616, 0.25], ["Hf", "8f", 0, 0.6518, 0.25], ["O", "4b", 0, 0.25, 0.75], ["O", "8f", 0, 0.5541, 0.25], ["O", "16i", 0.2016, 0.1532, 0.0484]]}}, "notes_on_the_results": {"notes": ["A learned potential took the relaxation's first steps, and DFT finished it. Its relaxation looked for no distortion of lower symmetry, except any that an order of spins or orbitals brings. A separate calculation of its harmonic phonons, in the same method, gave an imaginary mode. That may mean that the crystal would distort at 0 K. These values are for the structure as given.", "Through its 12 O, Sr1 shares faces with 4 Sr and 8 Hf, edges with 2 Sr, and corners with 8 Sr. Through its 7 O, Sr2 shares edges with 9 Sr and 4 Hf, and corners with 6 Sr and 1 Hf. Through its 6 O, Hf shares faces with 4 Sr, edges with 4 Sr, and corners with 1 Sr and 5 Hf (Hf–O–Hf 157 to 180°).", "Another structure of this formula, one from the Materials Project in space group I4/mmm, lies 15 meV per atom above the crystal.", "No moments survive from a start with parallel spins.", "The band gap is indirect, from Γ to a point near k = (0, 0, 0.11). At their nearest, the two edges' k-points lie 0.12 Å⁻¹ apart. The least direct gap lies at a point near k = (0, 0, 0.11). Here k is in the reciprocal axes of the conventional cell."]}, "run_times": {"relaxation_and_ground_state": ["The learned potential PET-MAD, first guess at the structure, which DFT may not use (24 atoms): 14 s on 4 vCPUs (AMD EPYC).", "r²SCAN single point, 3 runs (24 atoms): from 7 s (24 k-points) to 66 s (128 k-points) on 4 vCPUs, summing to 2.1 min.", "r²SCAN relaxation (24 atoms, 36 k-points, 5 steps): 23 s on 4 vCPUs (Intel Xeon 6975P-C).", "r²SCAN single point with band energies, 3 runs (24 atoms, 32 k-points): from 18 s (bands at 17 k-points) to 25 s (bands at 49 k-points) on 4 vCPUs (Intel Xeon 6975P-C), summing to 61 s.", "r²SCAN+SOC single point with band energies (24 atoms, 24 k-points, bands at 11 k-points): 3 s on one H100 GPU.", "Together these used 15 vCPU-minutes and 3 s of an H100."]}}